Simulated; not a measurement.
{"formula": "ThCoBN", "space_group": "P4/nmm", "property": "plasma frequency and Fermi velocity", "method": {"name": "r²SCAN", "program": "The DFT code and BoltzTraP2 26.3.1", "known_error": "In our tests on 28 metals, its plasma frequencies missed the measured ones by 13% in the median and were mostly too high, most of all in the magnets Fe and FeSn, at 1.7 and 2.6 times the measured."}, "notes": ["BoltzTraP2 interpolated the bands from 195 irreducible k-points. The sums over the Fermi surface are at 300 K, without spin–orbit coupling. The plasma frequency is Drude's, unscreened. All electrons are taken to have one mean free path λ, which isn't calculated. Correlations that make electrons heavier are left out."], "structure": {"origin_choice": 2, "cell": {"a": 3.657, "c": 7.398}, "sites": [["Th", "2c", 0.25, 0.25, 0.3125], ["Co", "2a", 0.75, 0.25, 0], ["B", "2c", 0.25, 0.25, 0.8594], ["N", "2c", 0.25, 0.25, 0.6507]], "relaxed_in": "r²SCAN", "starting_structure": "a calculated one from the Open Quantum Materials Database"}, "values": {"plasma_frequency_eV": 4.59, "rms_fermi_velocity_1e5_m_per_s": 5.33, "resistivity_times_mean_free_path_1e-16_ohm_m2": 12.8, "lowest_plasma_frequency_eV": 4.14, "highest_plasma_frequency_eV": 5.37, "resistivity_times_mean_free_path_along_best_axis_1e-16_ohm_m2": 9.46, "resistivity_times_mean_free_path_along_worst_axis_1e-16_ohm_m2": 15.6}, "ground_state": {"method": "r²SCAN", "program": "dft", "energy_above_hull_meV_per_atom": 0, "magnetic_order": "none"}, "notes_on_the_results": {"notes": ["The plasma frequency is 4.14 eV in the ab plane and 5.37 along c, with a root mean square of 4.59. On their own k-mesh, these sums have 0.35 states per eV and atom at the Fermi level.", "The resistivity times λ is 15.6 × 10⁻¹⁶ Ω m² in the ab plane and 9.46 along c, with a harmonic mean of 12.8."]}, "run_times": {"this_property": ["r²SCAN single point with band energies, 2 runs (8 atoms, 432 k-points): 8 s (bands at 195 k-points) and 9 s (bands at 90 k-points) on 4 vCPUs (AMD EPYC).", "r²SCAN single point with band energies (8 atoms, 432 k-points, bands at 320 k-points): 6 s on 16 vCPUs (AMD EPYC).", "BoltzTraP2, band interpolation and Boltzmann transport, 2 runs (8 atoms, 4 bands): 5 s (90 irreducible k-points) and 6 s (195 irreducible k-points) on 4 vCPUs (AMD EPYC).", "Together these used 3.5 vCPU-minutes."]}}